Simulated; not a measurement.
{"formula": "ZrCo", "space_group": "Pm-3m", "property": "relaxed structure and ground state", "method": {"name": "r²SCAN0", "program": "dft", "in_general": "The crystal is relaxed with density functional theory in a plane-wave PAW code, using r²SCAN0, a hybrid of r²SCAN with a quarter of exact exchange, with spin. DFT starts from a learned potential's guess (PET-MAD or PET-OMat) where that lies near the starting structure, and from the starting structure too where the guess goes far. A few collinear magnetic orders are tried wherever a moment survives, and the relaxation keeps the starting symmetry unless such an order lowers it. All this is at 0 K, for perfectly ordered crystals, without zero-point energy, spin–orbit coupling, a Hubbard U or long-range dispersion forces. Here r²SCAN relaxes each crystal first and searches its magnetic orders. r²SCAN0 then relaxes it again on a coarser k-mesh, and its energy is corrected to the usual mesh by the change that r²SCAN shows between the two. In HSE06, where we tested it, that leaves an error of about 2 meV per atom in an insulator, and up to 20 in a metal. Where both functionals give a crystal no moments and a gap of over 0.15 eV, and r²SCAN shows that the coarser mesh displaces its structure, that is corrected in the same way.", "caveats": ["In a magnetic alloy or element, r²SCAN0 has several states of the d orbitals, and one of lower symmetry may lie below this one. In our tests in HSE06 one did in four of eight such metals, by 0.04 to 0.21 eV per atom. Opposed spins can themselves lower the symmetry and reach such a state, so the difference between the two orders may be off by as much.", "The hcp Co that was compared keeps the crystal's symmetry. In our tests in HSE06, a state of its d orbitals with lower symmetry lay up to 0.11 eV per atom below that, though still above fcc Co."]}, "notes": ["In a magnetic alloy or element, r²SCAN0 has several states of the d orbitals, and one of lower symmetry may lie below this one. In our tests in HSE06 one did in four of eight such metals, by 0.04 to 0.21 eV per atom. Opposed spins can themselves lower the symmetry and reach such a state, so the difference between the two orders may be off by as much.", "r²SCAN0 began from r²SCAN's result, and ran on a coarser k-mesh. Its energy is corrected to the usual mesh by the change that r²SCAN shows between the two, which in a metal leaves it uncertain by 5 to 20 meV per atom.", "The hcp Co that was compared keeps the crystal's symmetry. In our tests in HSE06, a state of its d orbitals with lower symmetry lay up to 0.11 eV per atom below that, though still above fcc Co."], "values": {"volume_Å3_per_atom": 17.21, "density_g_per_cm3": 7.24, "formation_energy_eV_per_atom": -0.519, "band_gap_eV": 0.0, "magnetic_order": "ferromagnetic", "net_spin_moment_μB_per_formula_unit": 0.96, "largest_atomic_spin_moment_μB": 1.89}, "structure": {"cell": {"a": 3.253}, "sites": [["Zr", "1a", 0, 0, 0], ["Co", "1b", 0.5, 0.5, 0.5]], "relaxed_in": "r²SCAN0", "starting_structure": "a measured one from the Crystallography Open Database", "before_relaxation": {"space_group": "Pm-3m", "cell": {"a": 3.194}, "sites": [["Zr", "1a", 0, 0, 0], ["Co", "1b", 0.5, 0.5, 0.5]]}}, "measured": ["Measured at an unlisted temperature: a = 3.194 Å (Vestnik Moskovskogo Universiteta, Khimiya 23, 35, 1968; COD 1524036). The relaxed volume is 5.6% larger."], "notes_on_the_results": {"notes": ["Relaxed ZrCo: space group Pm-3m, 2 atoms in the primitive cell, 17.21 Å³ per atom, 7.24 g/cm³", "Neighbours: Zr has 8 Co at 2.82 Å and 6 Zr at 3.25 Å. Co has 8 Zr at 2.82 Å and 6 Co at 3.25 Å.", "Formation energy: −0.519 eV per atom, from ω-Zr (space group P6/mmm; r²SCAN0 puts this form 18 meV per atom lower than hcp Zr) and hcp Co (space group P6_3/mmc, antiferromagnetic in the lowest state that our search found in r²SCAN0, unlike the real metal).", "Magnetism: ferromagnetic, with a net moment of 0.96 μB per formula unit (μ₀M = 0.325 T). The moments within atomic spheres, whose radii are about 0.4 of each atom's shortest bond and so grow with it, are Zr −0.42, Co 1.89 μB. The opposed moments on Zr are too small to count in the order's name, and over 0.5 μB they would make it ferrimagnetic. r²SCAN searched the magnetic orders from six collinear starts, and its best with opposed spins was then relaxed in r²SCAN0 too. In r²SCAN0 that lies 55 meV per Co above parallel spins, give or take 40 on these k-meshes. In r²SCAN itself, the best order with opposed spins lies 16.9 meV per Co above parallel spins.", "r²SCAN had relaxed the crystal to 16.53 Å³ per atom.", "Band gap (r²SCAN0): none, so it is a metal."]}, "run_times": {"this_calculation": ["The learned potential PET-OMat, first guess at the structure, which DFT may not use (2 atoms): 5 s on 4 vCPUs (AMD EPYC).", "r²SCAN single point, 12 runs: from 2 s (2 atoms, 1,458 k-points, light settings) to 48 s (8 atoms, 676 k-points, spin-polarised) on 4 vCPUs (AMD EPYC), summing to 2.7 min.", "r²SCAN single point (8 atoms, 1,728 k-points, spin-polarised): 26 s on 16 vCPUs (Intel Xeon).", "r²SCAN relaxation, 2 runs (2 atoms, spin-polarised): 23 s (2,916 k-points, 5 steps) and 34 s (6,912 k-points, 4 steps) on 4 vCPUs (AMD EPYC).", "r²SCAN relaxation, 2 runs (spin-polarised): 45 s (8 atoms, 256 k-points, 7 steps) and 84 s (4 atoms, 3,150 k-points, 5 steps) on 16 vCPUs.", "r²SCAN0 single point, 4 runs (2 atoms, 12×12×12 k-mesh, spin-polarised): 80 s to 2.2 min each on 16 vCPUs, summing to 6.3 min.", "r²SCAN0 single point, 2 runs (8 atoms, 432 k-points, spin-polarised): 5.9 to 9.7 min each on 32 vCPUs (Intel Xeon).", "r²SCAN0 relaxation (2 atoms, 12×12×12 k-mesh, spin-polarised, 6 steps): 8.8 min on 16 vCPUs (Intel Xeon).", "r²SCAN0 relaxation (8 atoms, 432 k-points, spin-polarised, 7 steps): 24 min on 32 vCPUs (Intel Xeon).", "Together these used 26 vCPU-hours."]}}